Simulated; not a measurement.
{"material": "amorphous Bi₅₀Pb₃₆Zr₁₄ oxide", "nominal_atomic_percent": {"Bi": 20.92, "O": 58.16, "Pb": 15.06, "Zr": 5.86}, "how_its_cells_were_made": "The learned potential PET-MAD-S 1.6 cooled 6 melts of about 100 atoms (starting temperature 4200 to 4500 K) at 91 to 98 K/ps, with its pressure corrected to DFT's, to 45% of their starting temperature, and then to 300 K in a few ps. VASP, in r²SCAN+rVV10 without spin, then relaxed each glass's atoms and volume at 0 K. Springs kept the hot anions from pairing. So fast a quench leaves more disorder than a real glass has, and the composition may really crystallise or unmix.", "cell": "Number 6 of 6. One cell's values scatter about the glass's.", "atoms_in_the_cell": {"Bi": 22, "O": 59, "Pb": 16, "Zr": 5}, "structure": {"method": "A learned potential's quench, last relaxed in r²SCAN+rVV10 by our DFT code.", "cubic_cell_side_angstrom": 12.521, "positions_angstrom": {"Bi": [[11.58, 10.16, 3.82], [8.79, 8.37, 0.48], [11.12, 10.21, 7.74], [11.03, 11.14, 0.15], [9.43, 5.73, 11.04], [11.77, 4.02, 4.58], [12.26, 8.34, 10.89], [7.0, 11.73, 12.52], [3.4, 6.85, 9.1], [3.7, 3.63, 3.81], [1.88, 11.09, 10.12], [8.24, 9.63, 9.69], [3.48, 0.44, 0.46], [6.68, 5.76, 8.94], [4.58, 9.31, 11.45], [9.67, 7.45, 5.12], [11.87, 6.19, 1.45], [6.47, 5.72, 4.61], [8.8, 4.13, 6.73], [6.04, 3.04, 1.19], [11.59, 1.68, 9.26], [10.96, 1.16, 2.86]], "O": [[4.75, 4.46, 12.46], [0.6, 10.14, 8.25], [12.25, 3.69, 9.64], [2.96, 9.13, 10.09], [2.46, 11.61, 1.61], [4.87, 7.24, 10.5], [10.64, 4.23, 2.84], [1.1, 7.68, 2.25], [6.06, 10.19, 10.03], [7.25, 1.5, 6.36], [10.71, 7.72, 12.19], [9.7, 5.11, 8.4], [3.01, 11.79, 8.49], [10.71, 2.24, 5.08], [2.36, 5.52, 10.29], [0.88, 0.8, 9.67], [7.27, 4.98, 10.87], [5.65, 1.06, 9.13], [2.96, 2.35, 5.2], [6.56, 4.95, 2.0], [5.44, 2.5, 3.25], [8.88, 5.86, 0.63], [12.11, 10.98, 5.7], [0.98, 4.93, 2.2], [11.91, 12.18, 1.7], [11.54, 4.64, 12.46], [5.13, 4.39, 5.44], [12.3, 2.15, 7.35], [7.68, 5.94, 6.35], [11.71, 8.06, 4.62], [1.55, 9.79, 3.74], [11.94, 6.42, 9.93], [0.21, 9.86, 0.27], [7.08, 10.13, 1.78], [3.17, 8.79, 0.82], [8.93, 6.71, 3.34], [7.88, 4.2, 4.25], [10.53, 5.36, 5.59], [2.75, 2.11, 2.31], [7.43, 1.24, 11.71], [8.29, 2.98, 1.51], [0.21, 0.96, 4.03], [1.77, 3.59, 12.02], [3.66, 11.46, 11.41], [10.06, 12.16, 3.99], [1.37, 0.23, 6.41], [8.65, 12.41, 1.31], [7.02, 11.7, 4.07], [10.03, 9.97, 1.58], [5.27, 12.41, 1.43], [4.68, 5.1, 8.82], [0.8, 6.66, 12.33], [9.38, 9.59, 4.25], [7.07, 3.83, 8.16], [8.57, 10.21, 11.68], [10.71, 9.73, 9.83], [10.78, 12.36, 7.58], [8.32, 7.58, 10.89], [8.04, 11.75, 8.82]], "Pb": [[7.48, 1.79, 4.11], [1.97, 10.63, 6.56], [5.27, 10.79, 3.0], [2.24, 1.55, 7.97], [7.73, 1.49, 9.45], [6.14, 6.21, 12.47], [0.83, 2.88, 1.33], [9.33, 1.78, 0.08], [5.35, 2.7, 7.17], [1.38, 7.67, 4.4], [2.65, 6.4, 1.07], [2.44, 0.5, 3.97], [3.73, 3.62, 10.7], [11.85, 5.29, 8.0], [5.4, 11.55, 8.35], [8.34, 12.06, 6.56]], "Zr": [[8.55, 10.97, 2.98], [1.7, 9.72, 1.66], [11.93, 0.65, 5.98], [0.5, 4.89, 11.1], [8.73, 4.87, 2.39]]}}, "density": {"method": "The volume that VASP's r²SCAN+rVV10 gave after the learned potential's quench.", "known_error": "It was 4% from the measured density (root mean square) in 45 oxide glasses and dense films.", "g_per_cm3": 7.88}, "thermal_conductivity": {"method": "Calculated by the harmonic theory of Allen and Feldman, in r²SCAN+rVV10 without spin, by our plane-wave PAW DFT code. That relaxed the cell's atoms again at its volume, to 0.003 eV/Å, and found its force constants by perturbation theory, at 500 eV and Γ. They were interpolated to 4×4×4 wavevectors, with the long-ranged forces of the Born charges. A mode's diffusivity sums its couplings to the others by the heat flux, and we gave that sum's delta function a Gaussian's standard deviation of 0.68 meV, which is four spacings of the lower half of the modes. The modes have Bose–Einstein statistics, and the structure is frozen at every temperature. Anharmonicity, the long free paths of sound waves, any electrons' heat and a film's interfaces are left out.", "known_error": "It usually reads low, and it failed its check on films. For about 55 bulk oxide glasses at room temperature, it gave a median 0.8 of the measured value, and 0.65 to 1.1 for eight in ten. About a quarter of those were measured as diffusivities, which we multiplied by our own heat capacities. For 19 oxide and nitride films the median was 0.8 too, but that range was 0.5 to 1.6, and it predicted the changes between one laboratory's films no better than assuming none. In–Zn and In–Ga–Zn oxides read 0.45 to 0.75, and no oxide of Hf or Zr could be checked. Other temperatures are nearly unchecked, and the cold values can be much lower still, as Si₃N₄'s was at 100 K.", "at_300_k_w_per_m_k": 0.409, "along_x_y_and_z_at_300_k_w_per_m_k": [0.396, 0.406, 0.424], "by_temperature_w_per_m_k": {"100 K": 0.225, "150 K": 0.297, "200 K": 0.349, "250 K": 0.385, "300 K": 0.409, "400 K": 0.437, "500 K": 0.452, "600 K": 0.461}}, "dielectric_response": {"method": "Perturbation theory in r²SCAN+rVV10 by our DFT code, on a shifted 2×2×2 mesh, with the ions' part from the harmonic modes at Γ. One soft mode can dominate that part in a cell.", "known_error": "These weren't themselves checked against measurements. In 356 oxide cells both constants were a median 2% above those of a method in VASP, whose static constant erred by about 25% against measured oxides. That one was 1.6 to 1.8 times too high for five of nine films with much La or Zr, and only 0.4 to 0.6 of the four highest measured constants, those of Nb₂O₅, SrTa₂O₆, LaLuO₃ and a bismuth borate.", "electronic_dielectric_constant": 5.01, "static_dielectric_constant": 25.6, "mean_born_charges_e": {"Bi": 3.76, "O": -2.59, "Pb": 2.77, "Zr": 5.14}}, "run_times": ["r²SCAN+rVV10 relaxation, perturbation theory with a field and Allen–Feldman sums in our DFT code (102 atoms): 1,070 s on 16 vCPUs (AMD EPYC)."]}